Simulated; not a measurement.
{"formula": "Rb2CrI4", "space_group": "I4/mmm", "property": "magnetocrystalline anisotropy and orbital moments", "method": {"name": "r²SCAN with spin–orbit coupling, by second variation with a local stand-in for r²SCAN's exchange–correlation kernel in the spins' response", "program": "dft", "known_error": "On 20 ferromagnetic metals in our tests, given their measured structures and orders, it had the measured easy direction for 15 and the anisotropy constant within a factor of two for 10, but another order can reverse its sign."}, "notes": ["These values belong to the calculated collinear order, which may well not be the real one, and another order would have others.", "The finest k-mesh has 1,176 points, with 161 empty bands and a smearing of 0.1 eV.", "An element's sites are numbered as they come in the structure.", "The remaining notes are on the crystal's structure and ground state.", "r²SCAN+U+rVV10 can choose the wrong magnetic order, or give one to a crystal that really has none."], "caution": "The crystal's structure or ground state is in some doubt; see the notes after the results.", "values": {"anisotropy_constant_MJ_per_m3": null}, "structure": {"cell": {"a": 5.714, "c": 17.737}, "sites": [["Rb", "4e", 0, 0, 0.3628], ["Cr", "2a", 0, 0, 0], ["I", "4c", 0, 0.5, 0], ["I", "4e", 0, 0, 0.1594]], "relaxed_in": "r²SCAN+U+rVV10 (U = 1 eV on Cr)", "starting_structure": "a calculated one from the Alexandria database"}, "ground_state": {"method": "r²SCAN+U+rVV10", "program": "dft", "energy_above_hull_meV_per_atom": 26, "magnetic_order": "ferromagnetic", "kind_of_order_is_decided_in_this_method": false}, "notes_on_the_results": {"notes": ["None of the figures below is given as a value, since it is an oxide or a halide that comes out as a metal, which is often false and then spoils the anisotropy.", "Spin–orbit coupling is added to the collinear state by second variation. In r²SCAN the spin moments within atomic spheres are Cr 3.78, I2 −0.03 μB. This calculation leaves out the U, so its moments and gap differ from the ground state's. The net spin moment gives μ₀M = 0.16 T.", "The easy axis comes out as c. Spins at right angles to it, along a, cost 0.133 meV per magnetic atom more, so K = 0.074 MJ/m³, to within about 0.009 from the k-points and their smearing.", "Orbital moments within atomic spheres, in second variation, with the spins along c and then along a, and positive where parallel to the atom's spin: Cr 0.021 and 0.026; I1 0.010 and 0.004; I2 0.000 and 0.008 μB.", "The remaining notes are on the crystal's structure and ground state.", "The magnetic order is undecided, since the lowest states are too close to rank with confidence.", "The Cr ions lie on a symmetry axis and, by a rough count from the net moment, may have their d level partly filled, and no run started from a Jahn–Teller distortion that alternates from ion to ion. So r²SCAN+U+rVV10 could have missed a gap that needs such a distortion, or an order of the orbitals or charges.", "The crystal comes out as a metal with its U, which suits insulators: a U favours moments, and an order of charges or orbitals that would open a gap can be missed."]}, "run_times": {"this_property": ["r²SCAN single point with force-theorem magnetic anisotropy (7 atoms, 147 k-points, spin-polarised): 56 s on 4 vCPUs (AMD EPYC).", "r²SCAN single point with force-theorem magnetic anisotropy (7 atoms, 147 k-points, 1,176-point k-mesh for the non-self-consistent bands, spin-polarised): 2.0 min on 16 vCPUs (Intel Xeon).", "pymatgen, Ewald sums of magnetic dipoles: 1 s on 4 vCPUs (Intel Xeon).", "Together these used 36 vCPU-minutes."]}}